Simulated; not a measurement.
{"formula": "BaSrIn2Cl6", "space_group": "R3", "property": "electric field gradients and quadrupole couplings", "method": {"name": "r²SCAN+rVV10", "program": "dft", "known_error": "In our tests on 74 crystals, 83 quadrupole couplings of various elements lay typically 10% from the measured ones, and within 25% four times in five, though small ones can be far off."}, "notes": ["The gradients are for atoms at rest. Vzz is the tensor's principal value of largest size. A coupling is the size of eQVzz/h, for the isotope's tabulated quadrupole moment Q (Stone, IAEA, INDC(NDS)-0833, 2021). A site's number counts its element's sites in the structure's order.", "Spin–orbit coupling is left out, which can move the gradients at and beside In. In our tests it moved some heavy elements' by next to nothing, and Bi's in Bi₂Se₃ by over half.", "The remaining notes are on the crystal's structure and ground state.", "The gap of a halide in r²SCAN+rVV10 is typically 25 to 35% too narrow, by our tests."], "caution": "The crystal's structure or ground state is in some doubt; see the notes after the results.", "structure": {"cell": {"a": 8.124, "c": 16.287}, "sites": [["Ba", "3a", 0, 0, 0], ["Sr", "3a", 0, 0, 0.4866], ["In", "3a", 0, 0, 0.2378], ["In", "3a", 0, 0, 0.7415], ["Cl", "9b", 0.0855, 0.7074, 0.5326], ["Cl", "9b", 0.0866, 0.4053, 0.0268]], "relaxed_in": "r²SCAN+rVV10", "starting_structure": "a calculated one from the Alexandria database"}, "values": {"sites": {"Ba": {"Vzz_1e21_V_per_m2": 6.86, "asymmetry": 0.0, "isotope": "137Ba", "quadrupole_coupling_size_MHz": 39.1, "highest_NQR_line_MHz": 19.6}, "Sr": {"Vzz_1e21_V_per_m2": 3.98, "asymmetry": 0.0, "isotope": "87Sr", "quadrupole_coupling_size_MHz": 29.3, "highest_NQR_line_MHz": 4.89}, "In1": {"Vzz_1e21_V_per_m2": -7.15, "asymmetry": 0.0, "isotope": "115In", "quadrupole_coupling_size_MHz": 133, "highest_NQR_line_MHz": 22.2}, "In2": {"Vzz_1e21_V_per_m2": -3.21, "asymmetry": 0.0, "isotope": "115In", "quadrupole_coupling_size_MHz": 59.8, "highest_NQR_line_MHz": 9.97}, "Cl1": {"Vzz_1e21_V_per_m2": 3.36, "asymmetry": 0.41, "Vzz_axis": "at 46° to its shortest bond (to Sr)", "isotope": "35Cl", "quadrupole_coupling_size_MHz": 6.63, "highest_NQR_line_MHz": 3.41}, "Cl2": {"Vzz_1e21_V_per_m2": 3.95, "asymmetry": 0.52, "Vzz_axis": "towards a neighbouring In", "isotope": "35Cl", "quadrupole_coupling_size_MHz": 7.81, "highest_NQR_line_MHz": 4.07}}}, "ground_state": {"method": "r²SCAN+rVV10", "program": "dft", "energy_above_hull_meV_per_atom": 102, "magnetic_order": "none"}, "notes_on_the_results": {"notes": ["By Löwdin's projections, Cl1's p orbital along the axis of Vzz holds 1.79 electrons, and the two across it 1.84 each on average; Cl2's p orbital along the axis of Vzz holds 1.77 electrons, and the two across it 1.85 each on average. These counts move charge from anions to cations, so they compare only between sites with like neighbours, and to about 0.03 electron. In our tests an imbalance of under 0.2 electron followed the gradient poorly.", "The remaining notes are on the crystal's structure and ground state.", "The crystal's relaxation moved far from the starting structure."]}, "run_times": {"this_property": ["r²SCAN+rVV10 single point with electric field gradients (10 atoms, 162 k-points): 20 s on 4 vCPUs (AMD EPYC).", "r²SCAN+rVV10 single point (10 atoms, 162 k-points): 70 s on 4 vCPUs (Intel Xeon).", "Together these used 6.0 vCPU-minutes."]}}